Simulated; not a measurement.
{"formula": "Pd5Pt2Zn2", "space_group": "Cc", "property": "relaxed structure and formation energy", "method": {"name": "r²SCAN", "program": "dft", "known_error": "On alloys and other crystals with few anions or none in our tests, it missed measured formation enthalpies by 0.05 eV per atom and volumes by 1.5% on average. Its competing phases and elements may have used any of our builds. Put on one zero, their energies agreed within 0.13 meV per atom in nine of ten, but about one magnetic run in fifty ended in another state."}, "notes": ["A learned potential took the relaxation's first steps, and DFT finished it. No distortion of lower symmetry was looked for, except any that an order of spins or orbitals brings, so the crystal may be unstable against one.", "The values with spin–orbit coupling rest on a further run, with no atom moved. All the others leave it out.", "The hull is built from a list of measured and predicted phases of these elements, in the same method. Most of those were relaxed by a learned potential and then loosely by DFT, which in a few left the potential's cell as it was.", "In our tests the cohesive energies of 22 transition metals missed by 0.4 eV per atom on average, and a compound carries its elements' errors in proportion.", "The states at the Fermi level are averaged over about 0.1 eV.", "A label such as Pd1 counts that element's sites, in the structure's order.", "The formation energy is relative to fcc Pd (ferromagnetic in r²SCAN, unlike the real metal; the moments lower that metal by about 10 meV per Pd atom), fcc Pt and hcp Zn.", "Our list of phases has no other structure of this formula, so none was compared."], "values": {"formation_energy_eV_per_atom": -0.293, "energy_above_hull_meV_per_atom": 45, "cohesive_energy_eV_per_atom": 4.16, "band_gap_eV": 0.0, "states_at_fermi_level_per_eV_per_atom": 1.0, "unenhanced_sommerfeld_coefficient_mJ_per_K2_per_mol_of_atoms": 2.35, "density_g_per_cm3": 13.22, "volume_Å3_per_atom": 14.69, "magnetic_order": "none", "formation_energy_with_spin_orbit_eV_per_atom": -0.29, "band_gap_with_spin_orbit_eV": 0.0, "states_at_fermi_level_with_spin_orbit_per_eV_per_atom": 0.92, "dimensions_of_bonding": 3, "is_polar": true, "nearest_neighbours_Å": {"Pd–Pt": 2.7, "Pd–Zn": 2.7, "Pt–Pt": 2.7, "Pt–Zn": 2.71, "Pd–Pd": 2.72}, "neighbours": {"Pd1": "7 Pd at 2.72 to 2.78 Å, 3 Zn (1 at 2.73, 1 at 2.77 and 1 at 2.78 Å) and 2 Pt at 2.77 Å [anticuboctahedron]", "Pd2": "6 Pd at 2.72 to 2.77 Å, 3 Zn (1 at 2.73, 1 at 2.75 and 1 at 2.78 Å) and 3 Pt (1 at 2.73, 1 at 2.76 and 1 at 2.80 Å) [anticuboctahedron]", "Pd3": "5 Pt at 2.71 to 2.76 Å, 4 Zn (1 at 2.71, 2 at 2.74 and 1 at 2.78 Å) and 3 Pd (1 at 2.76, 1 at 2.78 and 1 at 2.79 Å) [anticuboctahedron]", "Pd4": "4 Zn (1 at 2.70, 2 at 2.74 and 1 at 2.76 Å), 3 Pt (1 at 2.72 and 2 at 2.75 Å) and 5 Pd at 2.74 to 2.79 Å [anticuboctahedron]", "Pd5": "2 Pt at 2.70 and 2.80 Å, 3 Zn (1 at 2.72, 1 at 2.73 and 1 at 2.75 Å) and 7 Pd at 2.72 to 2.78 Å [anticuboctahedron]", "Pt1": "1 Pt at 2.70 Å, 3 Zn (1 at 2.71, 1 at 2.73 and 1 at 2.76 Å) and 8 Pd at 2.71 to 2.80 Å [anticuboctahedron]", "Pt2": "1 Pt at 2.70 Å, 7 Pd at 2.70 to 2.75 Å and 4 Zn (2 at 2.76, 1 at 2.77 and 1 at 2.78 Å) [anticuboctahedron]", "Zn1": "5 Pt at 2.71 to 2.77 Å and 7 Pd at 2.71 to 2.78 Å [anticuboctahedron]", "Zn2": "10 Pd at 2.70 to 2.78 Å and 2 Pt at 2.76 and 2.78 Å [anticuboctahedron]"}, "shortest_distances_of_other_pairs_Å": {"Zn–Zn": 3.89}, "lowest_mixture_of_other_formulas": [{"formula": "Pd2Zn", "space_group": "Pnma", "share_of_atoms": 0.389, "formation_energy_eV_per_atom": -0.48, "structure_is_from": "the Materials Project"}, {"formula": "Pd2Pt3Zn", "space_group": "Fddd", "share_of_atoms": 0.389, "formation_energy_eV_per_atom": -0.274, "structure_is_by_analogy": true}, {"formula": "Pd6PtZn", "space_group": "Fm-3m", "share_of_atoms": 0.222, "formation_energy_eV_per_atom": -0.2, "structure_is_by_analogy": true}], "energy_above_that_mixture_meV_per_atom": 45}, "structure": {"cell": {"a": 16.418, "b": 4.718, "c": 7.16, "beta": 107.5}, "sites": [["Pd", "4a", 0, 0.166, 0], ["Pd", "4a", 0.0529, 0.333, 0.385], ["Pd", "4a", 0.2205, 0.172, 0.5577], ["Pd", "4a", 0.3324, 0.1776, 0.3331], ["Pd", "4a", 0.441, 0.1731, 0.1084], ["Pt", "4a", 0.112, 0.1709, 0.7784], ["Pt", "4a", 0.2763, 0.327, 0.9437], ["Zn", "4a", 0.1652, 0.3308, 0.1665], ["Zn", "4a", 0.3872, 0.3286, 0.7211]], "relaxed_in": "r²SCAN", "before_relaxation": {"source": "a calculated one from the Alexandria database", "space_group": "Cc", "cell": {"a": 16.604, "b": 4.769, "c": 7.214, "beta": 107.5}, "sites": [["Pd", "4a", 0, 0.1669, 0], ["Pd", "4a", 0.0529, 0.332, 0.3852], ["Pd", "4a", 0.2203, 0.1719, 0.5572], ["Pd", "4a", 0.3322, 0.1777, 0.3337], ["Pd", "4a", 0.4408, 0.1734, 0.1081], ["Pt", "4a", 0.1115, 0.1718, 0.7784], ["Pt", "4a", 0.2758, 0.3262, 0.9439], ["Zn", "4a", 0.1651, 0.3305, 0.1667], ["Zn", "4a", 0.3871, 0.3286, 0.7213]]}}, "notes_on_the_results": {"notes": ["No lower state came from starting with parallel or opposed spins."]}, "run_times": {"relaxation_and_ground_state": ["The learned potential PET-MAD, first guess at the structure, which DFT may not use (18 atoms): 14 s on 4 vCPUs (Intel Xeon).", "r²SCAN single point (18 atoms, 48 k-points, spin-polarised): 2.1 min on 4 vCPUs (Intel Xeon).", "r²SCAN single point, 20 runs: from 21 s (18 atoms, 135 k-points, light settings) to 2.2 min (36 atoms, 64 k-points, spin-polarised, light settings) on 16 vCPUs (Intel Xeon), summing to 21 min.", "r²SCAN relaxation (18 atoms, 160 k-points, 5 steps): 58 s on 16 vCPUs (Intel Xeon).", "r²SCAN single point with band energies (18 atoms, 200 k-points, bands at 282 k-points): 2.1 min on 16 vCPUs (Intel Xeon).", "r²SCAN single point with density of states (18 atoms, 72 k-points, 576-point k-mesh for the density of states): 54 s on 16 vCPUs (Intel Xeon).", "r²SCAN+SOC single point with density of states (18 atoms, 72 k-points, 576-point k-mesh for the density of states): 4.6 min on 16 vCPUs (Intel Xeon).", "Together these used 8.0 vCPU-hours."]}}